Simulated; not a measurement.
{"title": "Selective deposition: binding and first reactions of SiMe₃(NMe₂) [(dimethylamino)trimethylsilane] on bare Pt(111)", "notation": "A star marks what is bound to the surface. Me is methyl and NMe₂ is dimethylamido.", "series": [{"series": "Selective deposition: SiMe₃(NMe₂) [(dimethylamino)trimethylsilane] on each surface", "what_changes": "the surface"}, {"series": "Selective deposition: each inhibitor on bare Pt(111)", "what_changes": "the inhibitor"}], "method": {"slab": "The slab was cut from the bulk crystal, with 4 atomic layers. The lowest 2 are held at the bulk's places. For this record DFT relaxed all but the 32 held atoms of the slab's 64 (Pt₆₄), in a periodic cell of 11.10 by 11.10 Å at 120° (1.07 nm²) that is 27.5 Å high.", "dft": "Plane-wave PAW DFT, with a cutoff of 570 eV (around which the plane waves fade out), a 3×3 mesh of k-points centred on Γ, Gaussian smearing of 0.2 eV and a dipole correction. Each gas is one molecule in a box, at the same cutoff. Structures were converged on r²SCAN+rVV10's own forces, to 0.03 eV/Å unless a doubt says otherwise, by our optimiser, in which a learned potential only chooses the next point. Each energy is then a single point with a search for lower electronic states, magnetic ones included. The values in optB88-vdW, rev-vdW-DF2 and RPBE are such single points on r²SCAN+rVV10's structures, and not those methods' own minima or saddles. RPBE has no dispersion term, so can put a state that dispersion binds, as it does a large adsorbed molecule, far too high.", "search_for_poses": "Poses of the whole molecule were proposed by the learned potential PET-MAD-S 1.6.0 and another learned potential, from 240 starts and by brief heating. DFT relaxed 6 of the lowest. The bound state is the lowest that stayed whole, of those and of the reactions' own starts, and a lower one may exist.", "search_for_reactions": "The sorts of reaction were chosen by rule, from the molecule's groups and the face's sites. Each was searched with the potential PET-MAD (PET-MAD-S 1.6, learned from r²SCAN without spin), with D3(BJ) added, from many docked starts at a few sites of each kind and from the lowest poses, by climbing from half-made bonds and by driving them. DFT followed the likeliest paths of the likeliest sorts, going by their tops and by how firmly their products are held. A product is its own path's, and a lower one may lie at another site. A saddle has a negative curvature in DFT, and was followed down on both sides. No barrier was searched for between the gas, the bound state and a path's own start. A lower path, or another reaction altogether, may exist.", "warnings": "The optimiser's points go through the program's interface for dynamics, which can warn of a trajectory's energy whenever the search jumps to an unrelated structure. A real change of electronic state at a given structure shows against its single point, and is then listed as a doubt.", "states": "All of these are r²SCAN+rVV10's, unless a key names another method. An atom's number is its place in the cell, and a bonded neighbour is any atom within about 1.3 times the sum of the covalent radii, which at a saddle can be a mere contact. Energies count from the surface before the step, with any arriving gas far away. An imaginary wavenumber is from DFT's curvature along a direction that the optimiser's model gave, so its size is a lower limit. Where a molecule has no bound empty level, its LUMO is a state of its box. A d band's centre is taken from 10 eV below the Fermi level to 5 eV above. The dipole is the whole cell's, and is positive where its positive end is on top. Lists of vibrations hold the other atoms still, and so can give a smaller imaginary one. Positions are those of the molecule and the atoms that hold it, with the vacuum along +z."}, "known_errors": ["This method's transition states missed our check against measurements: r²SCAN+rVV10 put 18 of 19, mostly of small molecules on silicon and metals, lower against the gas than experiments do, and was off by 0.38 eV on average (76% of their mean size, or 3.7 decades in a rate at 250 °C), and rev-vdW-DF2 by 0.30 eV (59%). A second check judged r²SCAN+rVV10's mean errors by pass marks that we fixed beforehand. Its measurements are mostly of small molecules, and its desorptions mostly of weakly bound ones, near 200 K. The 55 free-energy barriers to desorption from metals were 22% off, mostly too high, which passes, but is no better than guessing one value for all (rev-vdW-DF2 was 30% off, mostly too low, and misses). Without Au and Ag r²SCAN+rVV10's error is 32%, which would miss. The 31 on bare oxides and graphite were 18% off, which passes (rev-vdW-DF2 was 29% off, and misses). The 20 prefactors of desorption were 1.5 decades off, mostly too high, which only just passes, but is no better than guessing one value for all. The 16 free-energy barriers to a first reaction on metals were 26% off, mostly too low, which misses (rev-vdW-DF2 was 26% off, mostly too low, and misses). The 14 free-energy barriers to a layer's decomposition on metals were 51% off, mostly too high, which misses, and is no better than guessing one value for all (rev-vdW-DF2 was 50% off, and misses). The worst was four times too high, in a perfect layer that left its fragments no free site, and 3 more layers gave no value. The 10 chances that a precursor reacts at a collision were 4.2 decades off, too high in 8, which misses, and is no better than guessing one value for all (rev-vdW-DF2 was 4.0 decades off, too high in 8, and misses). About half of those references are our estimates from the dose that saturates a face, whereas the calculation is for its best site. The 12 chances that H₂ or CH₄ reacts at a collision with a metal were 1.6 decades off, too high in 12, which passes (rev-vdW-DF2 was 1.0 decades off, too high in 10, and passes). The 43 full layers' densities were 27% off, which misses. On metals the outcome was right for 42 of 43 molecules that react on heating, and 18 of 27 that leave whole, which misses. Another 5 of its slowest cases hadn't ended. No rate was checked for a precursor of Mo, Ru or Hf, on a native oxide, or for any precursor on a layer.", "In r²SCAN+rVV10, 39 bound states moved by 0.02 eV on average (1% of the binding), and by 0.2 eV at most. The tops of 34 fastest reactions moved by 0.11 eV (11% of the barrier): four were lower by 0.1 to 0.5 eV, and three were higher, the worst by 0.8 and 1.2 eV. Once a slower reaction's top fell by 0.5 eV, which made it the fastest. Both searches share their potentials and their rules for sites, so they can miss the same path.", "Outside the rates, energies are electronic ones, extrapolated to no smearing, with no zero-point, thermal or entropy terms and no spin–orbit coupling. They hold for this slab and coverage, and the slab's size wasn't varied for this case.", "The face is one ideal slab, without steps, defects or impurities other than any that its description names, and it carries one such molecule in each cell.", "These are calculated steps on ideal slabs, and no forecast of whether or where a film grows, even where the methods agree. A rule that we built on such steps called 22 of 50 published cases of selective deposition rightly (44%), where always saying “no selectivity” gets 25."], "doubts": ["Some of these results are doubtful; see the notes after them."], "binding": {"value": {"quantity": "adsorption energy, which is negative where it binds. With its sign turned it's the barrier to desorption, if none lies in the way of adsorption", "eV": {"r²SCAN+rVV10": -1.55, "optB88-vdW": -1.31, "rev-vdW-DF2": -1.2, "RPBE": 0.56}, "agreement": "The slab's 3 methods with dispersion agree on the sign, and span 0.35 eV, or 23% of r²SCAN+rVV10's value. RPBE, without dispersion, has the opposite sign to r²SCAN+rVV10."}, "relaxed_poses_above_the_lowest_in_r²SCAN+rVV10_eV": "0.00, 0.00, 0.00, 0.00, 0.04, 0.25. These are the relaxations' own energies, before any search for a lower magnetic state.", "held_by": "1 bond between its N and the face's Pt", "shortest_distances_Å": {"its N to the face's Pt": 2.24}, "its_most_stretched_bond": "Si–N, by 7%", "states": {"the surface alone": {"bonded_neighbours_Å": {"Pt49": "9 Pt at 2.78 to 2.79", "Pt64": "9 Pt at 2.77 to 2.79"}, "bader_charges_e": {"Pt49": -0.05, "Pt64": -0.05}, "work_function_eV": 5.82, "d_band_centres_from_the_fermi_level_eV": {"Pt49": -2.43, "Pt64": -2.43}, "dipole_e_Å": 0.0}, "the free molecule": {"bonded_neighbours_Å": {"Si65": "N79 1.73, C66 1.87, C70 1.87, C74 1.88", "H67": "C66 1.09", "N79": "C78 1.45, C80 1.45, Si65 1.73"}, "bader_charges_e": {"Si65": 3.02, "H67": 0.0, "N79": -1.51}, "homo_lumo_gap_eV": {"r²SCAN+rVV10": 4.76}}, "the bound molecule": {"bonded_neighbours_Å": {"Pt49": "N79 2.24, 9 Pt at 2.80 to 2.95", "Pt64": "9 Pt at 2.75 to 2.81", "Si65": "N79 1.85, C66 1.85, C70 1.85, C74 1.88", "H67": "C66 1.10", "N79": "C80 1.49, C78 1.49, Si65 1.85, Pt49 2.24"}, "bader_charges_e": {"Pt49": 0.11, "Pt64": -0.07, "Si65": 2.97, "H67": 0.04, "N79": -1.31, "sum over the atoms from the gas": 0.26}, "work_function_eV": 4.21, "dipole_e_Å": 0.95}}, "vibrations": {"method": "r²SCAN+rVV10, harmonic, with imaginary wavenumbers written as negative", "moving_atoms": "C5H15NSi", "zero_point_energy_less_the_reactants_eV": 0.01, "wavenumbers_per_cm": [3114, 3101, 3099, 3093, 3090, 3078, 3044, 3037, 3025, 3023, 3018, 2939, 2932, 2928, 2880, 1474, 1467, 1464, 1452, 1446, 1440, 1432, 1423, 1416, 1408, 1404, 1395, 1277, 1266, 1264, 1222, 1162, 1121, 1090, 1002, 890, 853, 841, 821, 761, 759, 694, 680, 668, 648, 579, 459, 357, 344, 325, 317, 287, 253, 250, 238, 206, 188, 176, 155, 140, 107, 96, 59, 52, 43, 18]}, "positions_Å": "Pt49 0.00 6.38 13.03; Pt64 -1.40 3.97 12.79; Si65 0.10 5.08 16.28; C66 -1.44 4.07 16.10; H67 -1.66 3.78 15.06; H68 -1.29 3.13 16.65; H69 -2.32 4.56 16.50; C70 1.66 4.14 15.92; H71 1.90 3.54 16.80; H72 2.52 4.78 15.70; H73 1.55 3.44 15.08; C74 0.22 5.63 18.07; H75 1.18 6.08 18.31; H76 0.14 4.72 18.68; H77 -0.57 6.30 18.40; C78 -1.30 7.30 15.64; N79 -0.03 6.62 15.26; C80 1.08 7.53 15.66; H81 -2.15 6.70 15.32; H82 -1.35 8.27 15.13; H83 -1.34 7.47 16.72; H84 2.04 7.07 15.44; H85 1.01 7.76 16.73; H86 1.01 8.47 15.10"}, "reactions": [{"sort": "scission of one of its C–H bonds", "equation": "SiMe₃(NMe₂) → C₅H₁₄NSi* + H*, by C–H scission", "reacting_bonds": {"where_the_path's_search_began": "at a C bonded to three H and one Si, over one Pt atom", "bonds_to_break": ["C66–H67"], "pairs_that_the_search_drew_together": ["H67–Pt61", "C66–Pt61"]}, "outcome": "One saddle was found on the path.", "doubts": ["Some of these results are doubtful; see the notes after them."], "values": [{"quantity": "barrier, from the bound molecule to the highest saddle", "eV": {"r²SCAN+rVV10": 0.53, "optB88-vdW": 0.73, "rev-vdW-DF2": 0.61, "RPBE": 0.87}, "agreement": "The slab's 3 methods with dispersion span 0.20 eV, or 38% of r²SCAN+rVV10's value."}, {"quantity": "energy of the highest saddle, from the reactants apart", "eV": {"r²SCAN+rVV10": -1.02, "optB88-vdW": -0.58, "rev-vdW-DF2": -0.59, "RPBE": 1.43}, "agreement": "The slab's 3 methods with dispersion agree on the sign, and span 0.44 eV, or 43% of r²SCAN+rVV10's value. RPBE, without dispersion, has the opposite sign to r²SCAN+rVV10."}, {"quantity": "reaction energy with all the products on the surface, from the reactants apart", "eV": {"r²SCAN+rVV10": -1.91, "optB88-vdW": -1.45, "rev-vdW-DF2": -1.43, "RPBE": 0.59}, "agreement": "The slab's 3 methods with dispersion agree on the sign, and span 0.48 eV, or 25% of r²SCAN+rVV10's value. RPBE, without dispersion, has the opposite sign to r²SCAN+rVV10."}], "states": [{"state": "the path's start", "is": "a minimum", "energy_eV": -1.55, "lengths_Å": {"C66–H67": 1.1, "H67–Pt61": 2.34, "C66–Pt61": 3.14}, "bonded_neighbours_Å": {"Pt61": "9 Pt at 2.75 to 2.81", "C66": "H69 1.09, H68 1.10, H67 1.10, Si65 1.85", "H67": "C66 1.10"}, "bader_charges_e": {"Pt61": -0.06, "C66": -0.8, "H67": 0.04, "sum over the atoms from the gas": 0.26}, "work_function_eV": 4.21, "dipole_e_Å": 0.95, "other_bonds_since_the_reactants": "Pt64–N79 formed"}, {"state": "the saddle", "is": "a saddle", "energy_eV": -1.02, "lengths_Å": {"C66–H67": 1.38, "H67–Pt61": 1.69, "C66–Pt61": 2.24}, "imaginary_wavenumber_per_cm": 728, "bonded_neighbours_Å": {"Pt61": "H67 1.69, C66 2.24, 9 Pt at 2.76 to 2.91", "C66": "H69 1.09, H68 1.10, H67 1.38, Si65 1.86, Pt61 2.24", "H67": "C66 1.38, Pt61 1.69"}, "bader_charges_e": {"Pt61": 0.04, "C66": -0.87, "H67": 0.12, "sum over the atoms from the gas": 0.34}, "work_function_eV": 4.01, "dipole_e_Å": 1.06, "other_bonds_since_the_reactants": "Pt64–N79 formed"}, {"state": "the path's end", "is": "a minimum", "energy_eV": -1.91, "lengths_Å": {"C66–H67": 3.37, "H67–Pt61": 3.32, "C66–Pt61": 2.06}, "bonded_neighbours_Å": {"Pt61": "C66 2.06, 9 Pt at 2.78 to 2.90", "C66": "H69 1.10, H68 1.10, Si65 1.85, Pt61 2.06", "H67": "Pt51 1.81, Pt50 1.87, Pt62 1.87"}, "bader_charges_e": {"Pt61": 0.08, "C66": -0.86, "H67": -0.04, "sum over the atoms from the gas": 0.14}, "work_function_eV": 4.25, "dipole_e_Å": 0.92, "other_bonds_since_the_reactants": "Pt50–H67, Pt51–H67, Pt62–H67 and Pt64–N79 formed"}], "vibrations_at_its_top": {"method": "r²SCAN+rVV10, harmonic, with imaginary wavenumbers written as negative", "moving_atoms": "C5H15NPtSi", "zero_point_energy_less_the_reactants_eV": -0.1, "wavenumbers_per_cm": [3111, 3090, 3088, 3085, 3078, 3073, 3042, 3040, 3032, 3015, 2972, 2966, 2953, 2942, 1651, 1477, 1468, 1463, 1453, 1449, 1440, 1436, 1422, 1413, 1409, 1372, 1276, 1269, 1230, 1170, 1125, 1116, 1098, 1047, 1006, 896, 840, 816, 783, 749, 734, 694, 670, 644, 613, 545, 469, 356, 353, 341, 325, 308, 273, 256, 253, 229, 209, 204, 169, 164, 148, 113, 105, 97, 93, 71, 61, 54, -731]}, "positions_Å": {"the saddle": "Pt61 -2.78 6.33 12.95; Pt64 -1.36 3.93 12.99; Si65 -2.63 4.96 15.90; C66 -2.70 6.67 15.16; H67 -3.24 7.43 14.15; H68 -3.51 7.14 15.73; H69 -1.79 7.24 15.38; C70 -4.23 4.02 15.93; H71 -4.39 3.35 15.08; H72 -5.06 4.72 15.93; H73 -4.28 3.42 16.84; C74 -2.17 5.28 17.69; H75 -1.95 4.37 18.25; H76 -3.04 5.74 18.17; H77 -1.33 5.97 17.81; C78 0.03 4.49 15.64; N79 -1.28 3.95 15.19; C80 -1.39 2.56 15.71; H81 0.13 5.53 15.33; H82 0.84 3.92 15.17; H83 0.12 4.40 16.73; H84 -2.31 2.10 15.36; H85 -1.36 2.57 16.81; H86 -0.54 1.97 15.33", "the path's end": "Pt50 -1.35 8.82 12.84; Pt51 -2.77 11.26 12.85; Pt61 -2.79 6.42 12.97; Pt62 -4.20 8.81 12.83; Pt64 -1.39 4.01 13.00; Si65 -2.66 4.94 15.91; C66 -2.78 6.56 15.03; H67 -2.78 9.66 13.71; H68 -3.70 7.06 15.33; H69 -1.95 7.21 15.30; C70 -4.20 3.89 15.96; H71 -4.38 3.27 15.08; H72 -5.07 4.55 16.06; H73 -4.18 3.23 16.84; C74 -2.20 5.29 17.69; H75 -1.95 4.39 18.26; H76 -3.08 5.73 18.17; H77 -1.39 6.01 17.79; C78 0.01 4.54 15.64; N79 -1.27 3.96 15.19; C80 -1.32 2.56 15.69; H81 0.07 5.60 15.35; H82 0.85 4.01 15.16; H83 0.11 4.44 16.72; H84 -2.23 2.07 15.34; H85 -1.29 2.56 16.78; H86 -0.46 2.01 15.30"}, "notes_on_the_results": {"doubts": ["The program warned of the electronic state or energy of the surface before the step (unconfirmed nonmagnetic state).", "The program warned of the electronic state or energy of the path's start (unconfirmed nonmagnetic state).", "The program warned of the electronic state or energy of the saddle (unconfirmed nonmagnetic state).", "The program warned of the electronic state or energy of the path's end (unconfirmed nonmagnetic state)."]}}, {"sort": "scission of its Si–NMe₂ bond", "equation": "SiMe₃(NMe₂) → SiMe₃* + NMe₂*", "reacting_bonds": {"where_the_path's_search_began": "with only the ligand brought to a Pt atom bonded to nine Pt", "bonds_to_break": ["Si65–N79"], "pairs_that_the_search_drew_together": ["N79–Pt49"]}, "outcome": "One saddle was found on the path. The product has a lower form, which a learned potential found and DFT relaxed, and the way to it wasn't calculated. The reaction energy is that form's.", "doubts": ["Some of these results are doubtful; see the notes after them."], "values": [{"quantity": "barrier, from the bound molecule to the highest saddle", "eV": {"r²SCAN+rVV10": 0.98, "optB88-vdW": 1.0, "rev-vdW-DF2": 0.97, "RPBE": 1.16}, "agreement": "The slab's 3 methods with dispersion span 0.03 eV, or 3% of r²SCAN+rVV10's value."}, {"quantity": "energy of the highest saddle, from the reactants apart", "eV": {"r²SCAN+rVV10": -0.57, "optB88-vdW": -0.31, "rev-vdW-DF2": -0.23, "RPBE": 1.73}, "agreement": "The slab's 3 methods with dispersion agree on the sign, and span 0.34 eV, or 60% of r²SCAN+rVV10's value. RPBE, without dispersion, has the opposite sign to r²SCAN+rVV10."}, {"quantity": "reaction energy with all the products on the surface, from the reactants apart", "eV": {"r²SCAN+rVV10": -1.86, "optB88-vdW": -1.5, "rev-vdW-DF2": -1.42, "RPBE": 0.49}, "agreement": "The slab's 3 methods with dispersion agree on the sign, and span 0.44 eV, or 24% of r²SCAN+rVV10's value. RPBE, without dispersion, has the opposite sign to r²SCAN+rVV10."}], "states": [{"state": "the saddle", "is": "a saddle", "energy_eV": -0.57, "lengths_Å": {"Si65–N79": 2.23, "N79–Pt49": 2.07}, "imaginary_wavenumber_per_cm": 87, "bonded_neighbours_Å": {"Pt49": "N79 2.07, 9 Pt at 2.72 to 2.90", "Si65": "C66 1.89, C70 1.90, C74 1.95, N79 2.23, Pt64 2.52", "N79": "C80 1.47, C78 1.47, Pt49 2.07, Si65 2.23"}, "bader_charges_e": {"Pt49": 0.2, "Si65": 2.66, "N79": -1.05, "sum over the atoms from the gas": 0.35}, "work_function_eV": 4.74, "dipole_e_Å": 0.64, "other_bonds_since_the_reactants": "Pt64–Si65 formed"}, {"state": "the settled product", "bonded_neighbours_Å": {"Pt49": "N79 2.13, 9 Pt at 2.76 to 2.97", "Si65": "C70 1.88, C66 1.88, C74 1.88, Pt64 2.34", "N79": "C78 1.47, C80 1.47, Pt54 2.09, Pt49 2.13"}, "bader_charges_e": {"Pt49": 0.13, "Si65": 2.77, "N79": -0.92}, "work_function_eV": 4.53, "dipole_e_Å": 0.75}], "notes_on_the_results": {"doubts": ["The program warned of the electronic state or energy of the surface before the step (unconfirmed nonmagnetic state).", "The program warned of the electronic state or energy of the path's start (unconfirmed nonmagnetic state).", "The program warned of the electronic state or energy of the saddle (unconfirmed nonmagnetic state).", "The program warned of the electronic state or energy of the path's end (unconfirmed nonmagnetic state).", "The program warned of the electronic state or energy of the settled product (unconfirmed nonmagnetic state)."]}}], "rates": {"about": "Rates are by transition-state theory, from each named method's energies on r²SCAN+rVV10's structures, with a value for each temperature. The spread is the range of the methods' logarithms. rev-vdW-DF2 and optB88-vdW are close kin, so their agreement shows little. Gases are ideal, with their translation, rigid rotation, symmetry number and spin. Calculated vibrations are r²SCAN+rVV10's harmonic ones, of the whole molecule and of the surface's light atoms that it engages. A small imaginary one counts as real, and any under 50 cm⁻¹ is raised to that. Estimated vibrations come from a rule of ours, which turns a gas's rigid motions into soft vibrations and is fitted to calculated ones, so their prefactors are only typical ones. On 919 calculated states, most of them outside that fit, it misses the free energy's thermal part by 12% on average (about 13-fold in a rate at 280 °C), and by far more with bulky ligands, so it's shifted to match a like calculated state where there is one. Every site is taken to cover 0.2 nm², to match the calculated one, to ignore its neighbours and to trap each molecule that strikes it while it's empty. Desorption follows from that by detailed balance. “At once” marks a constant over kT/h, about 10¹³ s⁻¹, where this theory fails and no spread is given. A reaction's rate is how fast an unreacted site is converted for good, if that were its only reaction. A product can fall back until its by-product leaves, or until a further step uses it up, which is assumed to take a second. Only the time that a site spends unreacted is counted, so a rate can exceed that step's. An H atom that splits off an arriving molecule on a metal is assumed not to return. The rate includes the wait for a molecule, so it can't exceed the collisions, and methods that all reach that limit may still differ on the barrier. Tunnelling, other conformers and a weakly bound molecule's free gliding are left out, so the spread isn't the whole error. These are single steps on an ideal face, and not rates of growth.", "celsius": [150, 250, 350, 450], "gas_pressure_Pa": 10, "log10_collisions_with_a_site_per_second": [4.4, 4.3, 4.3, 4.3], "the_whole_molecule": {"vibrations": "calculated", "entropy_of_adsorption_J_per_mol_K_at_250_C_and_1_bar": -202, "desorption": {"log10_prefactor_per_second_at_250_C": 18.6, "arrhenius_activation_energy_eV_at_250_C": {"r²SCAN+rVV10": 1.48, "rev-vdW-DF2": 1.14, "optB88-vdW": 1.24}, "log10_rate_constant_per_second": {"r²SCAN+rVV10": [1.0, 4.4, 6.6, 8.3], "rev-vdW-DF2": [5.1, 7.7, 9.4, 10.7], "optB88-vdW": [3.8, 6.7, 8.6, 9.9], "spread": [4.1, 3.3, 2.8, 2.4]}}, "log10_share_of_sites_taken_if_it_did_not_react": {"r²SCAN+rVV10": [0.0, -0.3, -2.4, -4.0], "rev-vdW-DF2": [-0.8, -3.4, -5.2, -6.4], "optB88-vdW": [-0.1, -2.3, -4.3, -5.7], "spread": [0.8, 3.1, 2.8, 2.4]}}, "reactions": [{"equation": "SiMe₃(NMe₂) → C₅H₁₄NSi* + H*, by C–H scission", "note": "By r²SCAN+rVV10 at 250 °C its H could return within a second, so its rate holds only if that H is carried off.", "vibrations": "calculated", "over_its_transition_state_from_the_bound_molecule": {"log10_prefactor_per_second_at_250_C": 11.7, "arrhenius_activation_energy_eV_at_250_C": {"r²SCAN+rVV10": 0.42, "rev-vdW-DF2": 0.51, "optB88-vdW": 0.62}, "log10_rate_constant_per_second": {"r²SCAN+rVV10": [6.7, 7.6, 8.3, 8.7], "rev-vdW-DF2": [5.6, 6.8, 7.6, 8.1], "optB88-vdW": [4.2, 5.6, 6.6, 7.3], "spread": [2.5, 2.0, 1.7, 1.4]}}, "log10_reverse_rate_constant_per_second": {"r²SCAN+rVV10": [2.2, 4.3, 5.8, 6.8], "rev-vdW-DF2": [2.8, 4.8, 6.2, 7.1], "optB88-vdW": [2.5, 4.5, 5.9, 6.9], "spread": [0.6, 0.5, 0.4, 0.3]}, "log10_chance_that_a_colliding_molecule_reacts_before_it_leaves": {"r²SCAN+rVV10": [0.0, 0.0, 0.0, -0.1], "rev-vdW-DF2": [-0.1, -1.0, -1.9, -2.5], "optB88-vdW": [-0.1, -1.1, -2.0, -2.6], "spread": [0.1, 1.1, 2.0, 2.5]}, "log10_rate_per_site_per_second_if_it_were_the_only_reaction": {"r²SCAN+rVV10": [4.4, 4.3, 4.3, 4.1], "rev-vdW-DF2": [4.2, 3.4, 2.4, 1.7], "optB88-vdW": [3.9, 3.3, 2.3, 1.7], "spread": [0.5, 1.0, 2.0, 2.4]}}, {"equation": "SiMe₃(NMe₂) → SiMe₃* + NMe₂*", "note": "By r²SCAN+rVV10 at 250 °C its product mostly falls back, so its rate rests on the assumed further step, and would be higher if that is quicker, as when its parts move apart on the metal or one of them desorbs.", "vibrations": "calculated and estimated", "over_its_transition_state_from_the_bound_molecule": {"log10_prefactor_per_second_at_250_C": 11.7, "log10_rate_constant_per_second": {"r²SCAN+rVV10": [0.6, 2.7, 4.1, 5.2], "rev-vdW-DF2": [0.7, 2.8, 4.2, 5.3], "optB88-vdW": [0.3, 2.5, 4.0, 5.0], "spread": [0.4, 0.3, 0.2, 0.3]}}, "log10_rate_per_site_per_second_if_it_were_the_only_reaction": {"r²SCAN+rVV10": [0.6, 1.9, -0.6, -2.7], "rev-vdW-DF2": [-0.1, -2.0, -4.2, -5.8], "optB88-vdW": [0.2, -1.2, -3.6, -5.2], "spread": [0.7, 3.9, 3.6, 3.1]}}]}, "notes_on_the_results": {"doubts": ["The program warned of the electronic state or energy of the surface alone (unconfirmed nonmagnetic state).", "The program warned of the electronic state or energy of the bound molecule (unconfirmed nonmagnetic state)."]}, "run_times": ["placing of the adsorbate's starts, by geometry alone: 5 s on 4 vCPUs (AMD EPYC).", "relaxations with a learned potential, and not DFT, 2 runs (86 atoms): 1 to 26 s each on one shared H100.", "anneals by molecular dynamics, and relaxations with a learned potential, and not DFT, 3 runs (86 atoms): 28 to 56 s each on one shared H100.", "search for poses with the learned potential PET-MAD-S 1.6.0 and D3 (86 atoms): 815 s on 16 vCPUs (AMD EPYC).", "r²SCAN+rVV10 relaxation, with the learned potential PET-MAD choosing the steps, 9 runs (64 to 86 atoms): 112 to 485 s each on 16 vCPUs (AMD EPYC).", "r²SCAN+rVV10 single point, with a search for lower electronic states, 10 runs (64 to 86 atoms): 1,765 to 2,937 s each on 16 vCPUs (AMD EPYC, Intel Xeon).", "r²SCAN+rVV10 relaxation of a molecule in the DFT code, with the learned potential PET-MAD choosing the steps (22 atoms): 38 s on 8 vCPUs (AMD EPYC).", "r²SCAN+rVV10 single point of a molecule in the DFT code, with a search for lower electronic states (22 atoms): 38 s on 8 vCPUs (AMD EPYC).", "search for the step's paths with the learned potential PET-MAD and D3(BJ), 2 runs (86 atoms): 1,413 to 2,643 s each on 16 vCPUs (AMD EPYC).", "r²SCAN+rVV10 search for saddles and their ends in the DFT code, with the learned potential PET-MAD choosing the steps, 2 runs (86 atoms): 2,619 to 3,676 s each on 16 vCPUs (AMD EPYC).", "rev-vdW-DF2 single point of a molecule in the DFT code, with a search for lower electronic states (22 atoms): 26 s on 8 vCPUs (AMD EPYC).", "optB88-vdW single point of a molecule in the DFT code, with a search for lower electronic states (22 atoms): 27 s on 8 vCPUs (AMD EPYC).", "RPBE single point of a molecule in the DFT code, with a search for lower electronic states (22 atoms): 15 s on 8 vCPUs (AMD EPYC).", "rev-vdW-DF2 single point, with a search for lower electronic states, 3 runs (64 to 86 atoms): 295 to 532 s each on 16 vCPUs (AMD EPYC).", "optB88-vdW single point, with a search for lower electronic states, 3 runs (64 to 86 atoms): 292 to 599 s each on 16 vCPUs (AMD EPYC).", "RPBE single point, with a search for lower electronic states, 3 runs (64 to 86 atoms): 306 to 694 s each on 16 vCPUs (AMD EPYC).", "rev-vdW-DF2 single points on 3 structures in the DFT code, with a search for lower electronic states, 2 runs (86 atoms): 1,674 to 1,739 s each on 16 vCPUs (AMD EPYC).", "optB88-vdW single points on 3 structures in the DFT code, with a search for lower electronic states, 2 runs (86 atoms): 1,527 to 1,843 s each on 16 vCPUs (AMD EPYC).", "RPBE single points on 3 structures in the DFT code, with a search for lower electronic states, 2 runs (86 atoms): 1,464 to 1,917 s each on 16 vCPUs (AMD EPYC).", "r²SCAN+rVV10 force constants by finite differences in the DFT code, 7 runs (64 to 86 atoms): 255 to 4,827 s each on 16 vCPUs (AMD EPYC).", "r²SCAN+rVV10 force constants by finite differences in the DFT code (22 atoms): 1,966 s on 8 vCPUs (AMD EPYC)."]}